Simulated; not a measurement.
{"formula": "Fe2Al3Si", "space_group": "Fd-3m", "property": "core-level shift in X-ray photoemission", "of": {"line": "Fe 2p", "reference": "LaFePO, in space group 129"}, "method": {"name": "r²SCAN without spin–orbit coupling, with a core electron lifted to the Fermi level on one atom in a supercell of 96 atoms, and the valence electrons relaxed (ΔSCF). Our own script subtracts the reference crystal's result", "program": "VASP 6.6.1", "known_error": "Our only tests on magnets were ten lines of Fe, Co, Ni, NiO, Co₃Sn₂S₂, CuBi₂O₄ and VN (to which r²SCAN gives moments), of which divalent Cu's lay 1.5 eV below the measured one, and the others from 0.7 below to 0.4 above, while in ionic oxides without moments most lines were about 1 eV too high."}, "notes": ["A positive shift is a higher binding energy than the reference's. The initial-state part is from the level's depth in the ground state, and the screening part is positive where the hole is screened less well than in the reference. Satellites, vibrations and surfaces are left out.", "The level's depth is from the crystal's own cell, and the screening part from two runs of the supercell with the same settings, with the hole and without. There the hole's atom is a species of its own, and the others may have softer PAW files.", "The reference was calculated at its structure as relaxed in r²SCAN.", "The remaining notes are on the crystal's structure and ground state.", "r²SCAN puts the magnetic metals Cr, Fe and Co too low in energy beside many of their compounds, so one that has been made can seem unstable, most of all where that element is among its competing phases.", "r²SCAN can give a metal moments that are too large, or that the real one lacks, and can choose the wrong order."], "caution": "Some of these results are doubtful; see the notes after them.", "structure": {"origin_choice": 2, "cell": {"a": 10.727}, "sites": [["Fe", "32e", 0.2148, 0.2148, 0.2148], ["Al", "48f", 0.4232, 0.125, 0.125], ["Si", "16c", 0, 0, 0]], "relaxed_in": "r²SCAN", "starting_structure": "a calculated one from the Materials Project"}, "values": {"binding_energy_from_the_fermi_level_eV": 706.9, "binding_energy_shift_eV": 0.1, "initial_state_part_eV": 0.11, "screening_part_eV": -0.01, "counted_from": "the Fermi level", "reference_counted_from": "the Fermi level"}, "ground_state": {"method": "r²SCAN", "program": "our DFT code", "energy_above_hull_meV_per_atom": 8, "magnetic_order": "antiferromagnetic"}, "notes_on_the_results": {"notes": ["The spins were started in the crystal's antiferromagnetic order. The reference, LaFePO, is calculated with no moments allowed, so any shift includes what the moments themselves do. The calculated moment on Fe, if it is real, would split the line into a multiplet. That is left out, since the level is averaged over both spins, so a spectrum's tallest peak may lie elsewhere. The hole changes its atom's valence moment from 1.3 to 0.3 μB. A real line then has satellites, and this is the energy of its best screened part."]}, "run_times": {"this_property": ["VASP, r²SCAN ground state with its core levels, 2 runs: 6.6 min (24 atoms, 7×7×7 k-mesh, spin-polarised) and 13 min (8 atoms, 648 k-points) on 16 vCPUs (AMD EPYC).", "VASP, r²SCAN ΔSCF core-level binding energy from a ground state and a core-hole run, 2 runs (3×3×3 k-mesh): 28 min (96 atoms, spin-polarised) and 51 min (64 atoms) on 16 vCPUs.", "Together these used 26 vCPU-hours.", "Its runs, timed or not, include those on its reference."]}}